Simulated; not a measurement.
{"material": "amorphous Si₆₅Na₃₀B₅ oxide", "nominal_atomic_percent": {"B": 1.98, "Na": 11.88, "O": 60.4, "Si": 25.74}, "how_its_cells_were_made": "The learned potential PET-MAD-S 1.6 cooled 6 melts of about 101 atoms (starting temperature 4100 to 4500 K) at 110 to 120 K/ps, with its pressure corrected to DFT's, to 45% of their starting temperature, and then to 300 K in a few ps. VASP, in r²SCAN+rVV10 without spin, then relaxed each glass's atoms and volume at 0 K. Springs kept the hot anions from pairing. So fast a quench leaves more disorder than a real glass has, and the composition may really crystallise or unmix.", "cell": "Number 4 of 6. One cell's values scatter about the glass's.", "atoms_in_the_cell": {"B": 2, "Na": 12, "O": 61, "Si": 26}, "structure": {"method": "A learned potential's quench, last relaxed in r²SCAN+rVV10 by our DFT code.", "cubic_cell_side_angstrom": 10.91, "positions_angstrom": {"B": [[1.7, 4.85, 0.95], [2.73, 6.8, 0.12]], "Na": [[0.46, 5.52, 8.52], [9.35, 6.93, 0.1], [4.78, 6.39, 4.91], [4.33, 4.38, 10.16], [3.36, 6.07, 7.85], [2.37, 1.59, 1.54], [8.29, 4.31, 1.46], [6.72, 10.16, 3.14], [5.46, 3.69, 7.13], [9.0, 7.63, 7.43], [5.96, 7.64, 10.91], [10.66, 2.77, 10.48]], "O": [[8.28, 2.09, 0.1], [5.34, 10.23, 7.59], [0.5, 8.87, 0.24], [5.14, 9.7, 4.98], [8.92, 9.58, 2.46], [1.97, 7.02, 9.9], [10.42, 10.88, 4.57], [9.57, 9.94, 6.79], [3.96, 3.54, 2.21], [0.58, 2.75, 8.13], [2.63, 1.11, 8.59], [1.86, 9.49, 8.99], [3.77, 10.66, 10.55], [0.79, 8.79, 5.81], [7.33, 7.73, 3.49], [2.89, 5.5, 0.5], [10.46, 4.71, 3.52], [10.57, 7.69, 8.96], [9.63, 10.86, 0.16], [0.39, 2.13, 3.42], [3.24, 1.83, 3.92], [3.13, 7.91, 5.43], [7.68, 5.93, 8.49], [2.73, 10.59, 5.32], [7.14, 3.43, 9.08], [10.76, 3.29, 5.67], [7.07, 3.45, 5.58], [0.53, 10.83, 2.13], [1.98, 4.09, 4.06], [4.8, 1.22, 5.92], [5.85, 1.23, 10.01], [1.42, 3.59, 0.79], [3.24, 9.11, 3.16], [9.27, 4.69, 10.27], [2.34, 2.16, 6.3], [9.76, 7.02, 2.56], [7.24, 6.35, 1.22], [7.27, 0.12, 5.92], [9.26, 1.59, 7.14], [9.37, 4.15, 7.72], [6.03, 9.66, 10.14], [0.86, 5.84, 1.55], [4.73, 1.17, 1.42], [3.25, 7.86, 0.79], [6.8, 8.17, 8.14], [9.12, 1.26, 2.41], [5.17, 9.53, 1.48], [9.4, 8.37, 4.79], [1.24, 0.46, 10.67], [6.26, 2.67, 3.11], [6.04, 3.35, 0.57], [7.78, 10.66, 8.44], [6.54, 5.23, 3.54], [3.12, 3.76, 8.32], [1.44, 6.27, 6.65], [4.58, 4.03, 4.69], [5.55, 6.08, 6.84], [4.99, 7.15, 2.63], [6.98, 0.15, 1.12], [5.15, 6.36, 9.39], [1.09, 6.88, 4.02]], "Si": [[10.19, 2.91, 7.12], [5.38, 10.86, 0.29], [0.43, 3.53, 4.2], [10.48, 0.74, 3.15], [6.26, 3.81, 4.33], [8.46, 0.69, 1.01], [6.47, 9.68, 8.63], [4.15, 8.43, 2.0], [5.67, 10.78, 6.12], [3.54, 9.32, 4.73], [8.37, 4.55, 8.97], [2.23, 2.53, 7.91], [6.57, 6.57, 2.62], [3.25, 1.21, 5.41], [0.94, 8.3, 9.64], [2.48, 10.85, 9.67], [6.18, 6.59, 8.19], [10.33, 9.52, 5.43], [5.27, 2.61, 1.83], [3.41, 3.44, 3.74], [6.83, 2.43, 10.33], [1.54, 7.35, 5.54], [0.21, 10.41, 0.59], [0.14, 6.13, 2.95], [8.87, 8.23, 3.25], [8.48, 0.19, 7.06]]}}, "density": {"method": "The volume that VASP's r²SCAN+rVV10 gave after the learned potential's quench.", "known_error": "It was 4% from the measured density (root mean square) in 45 oxide glasses and dense films.", "g_per_cm3": 2.56}, "thermal_conductivity": {"method": "Calculated by the harmonic theory of Allen and Feldman, in r²SCAN+rVV10 without spin, by our plane-wave PAW DFT code. That relaxed the cell's atoms again at its volume, to 0.003 eV/Å, and found its force constants by perturbation theory, at 500 eV and Γ. They were interpolated to 4×4×4 wavevectors, with the long-ranged forces of the Born charges. A mode's diffusivity sums its couplings to the others by the heat flux, and we gave that sum's delta function a Gaussian's standard deviation of 1.4 meV, which is four spacings of the lower half of the modes. The modes have Bose–Einstein statistics, and the structure is frozen at every temperature. Anharmonicity, the long free paths of sound waves, any electrons' heat and a film's interfaces are left out.", "known_error": "It usually reads low, and it failed its check on films. For about 55 bulk oxide glasses at room temperature, it gave a median 0.8 of the measured value, and 0.65 to 1.1 for eight in ten. About a quarter of those were measured as diffusivities, which we multiplied by our own heat capacities. For 19 oxide and nitride films the median was 0.8 too, but that range was 0.5 to 1.6, and it predicted the changes between one laboratory's films no better than assuming none. In–Zn and In–Ga–Zn oxides read 0.45 to 0.75, and no oxide of Hf or Zr could be checked. Other temperatures are nearly unchecked, and the cold values can be much lower still, as Si₃N₄'s was at 100 K.", "at_300_k_w_per_m_k": 0.918, "along_x_y_and_z_at_300_k_w_per_m_k": [1.01, 0.965, 0.781], "by_temperature_w_per_m_k": {"100 K": 0.487, "150 K": 0.659, "200 K": 0.775, "250 K": 0.857, "300 K": 0.918, "400 K": 1.0, "500 K": 1.05, "600 K": 1.09}}, "dielectric_response": {"method": "Perturbation theory in r²SCAN+rVV10 by our DFT code, on a shifted 2×2×2 mesh, with the ions' part from the harmonic modes at Γ. One soft mode can dominate that part in a cell.", "known_error": "These weren't themselves checked against measurements. In 356 oxide cells both constants were a median 2% above those of a method in VASP, whose static constant erred by about 25% against measured oxides. That one was 1.6 to 1.8 times too high for five of nine films with much La or Zr, and only 0.4 to 0.6 of the four highest measured constants, those of Nb₂O₅, SrTa₂O₆, LaLuO₃ and a bismuth borate.", "electronic_dielectric_constant": 2.34, "static_dielectric_constant": 5.76, "mean_born_charges_e": {"B": 2.19, "Na": 1.08, "O": -1.64, "Si": 3.17}}, "run_times": ["r²SCAN+rVV10 relaxation, perturbation theory with a field and Allen–Feldman sums in our DFT code (101 atoms): 371 s on 16 vCPUs (AMD EPYC)."]}